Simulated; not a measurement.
{"what": "Modifying a surface, as before an etch: added O, on bare Al(100)", "coverage": "8 O atoms in the cell, which is 6.3 per nm², or 1/2 for each (1×1) cell of the unreconstructed face", "series": "The coverage changes, through 1, 4, 8, 12, 16, 24 and 32 in the cell.", "method": "Plane-wave PAW DFT in our DFT code, with a smooth cutoff centred on 570 eV, a Γ-centred 3×3 mesh, a dipole correction, and Gaussian smearing of 0.2 eV, extrapolated to zero. Slabs and gases were relaxed in r²SCAN+rVV10. RPBE and rev-vdW-DF2 are single points on the r²SCAN+rVV10 structures and lattice, and of those only rev-vdW-DF2 has dispersion. The cell keeps the untreated lattice, so a modified layer can be strained. Energies have no zero-point, thermal or spin–orbit terms, and none is a barrier. Each slab's energy had a search for lower electronic states, spin-polarised ones included. Each gas is the lowest of a few shapes, in each functional's own lowest spin, which needn't be the measured ground state.", "starting_surface": "Al₈₀, over 127.3 Å². The slab was cut from the bulk crystal, with 5 atomic layers. The lowest 2 are held at the bulk's places.", "search": "Basin hopping with short anneals, on the learned potentials PET-MAD-XS and PET-MAD-S (1.6), which have no spin, tried 14,367 structures, with the added atoms on the surface, in its bonds and beneath it. From the lowest, 400 more were tried on another learned potential. The lowest structures with other added elements were also tried here, first on a learned potential. The surface's own atoms could move, but none was added or lost. A structure didn't count if a molecule had come off, if two like added atoms had bonded, if one lay among the held atoms, or if it stood over 6 Å above the starting top. DFT calculated 20 of them and relaxed 12, with PET-MAD-S choosing the optimiser's steps. DFT ranked them without spin, apart from the few that had a search for lower states. The lowest in this cell needn't be the real surface's form, nor one that it can reach.", "known_errors": "This kind's check against measurements passed for structures, and missed for energies and levels. In r²SCAN+rVV10, 25 bond lengths of adatoms on metals, Si and Ge were off by a mean 1.3% (0.03 Å), and the commonest site was right in all 30 layers, though for I on Ni(100) the lowest structure was a rebuilt one, and not the measured overlayer. It overbound H, O, Cl and I on metals by a mean 12% of the bond to the free atom (0.41 eV in 14 cases, against a mark of 8%), and by 28% in the four with a halogen. On those 14, rev-vdW-DF2 erred by 12% and RPBE by 5%. They take the lowest calculated coverage, which can be below the measured one. In r²SCAN+rVV10, eight changes of a work function, ionisation energy or electron affinity were off by a mean 38% (0.51 eV, against a mark of 25%), and 11 of 12 measured signs were right. The largest error was 87% (2.6 eV), for O on diamond, where the search found a rebuilt layer that the real surface needn't have. Against nine measured enthalpies of reactions among main-group gases, the bare electronic energies were off by a mean 2% (0.16 eV) in r²SCAN+rVV10, 8% in RPBE, 5% in rev-vdW-DF2 and 2% in HSE06. Against four of tungsten's fluorides, which also lack spin–orbit coupling, r²SCAN+rVV10 overbound by a mean 7% (0.9 eV). Removal energies haven't been checked against measurements, and aren't etch rates. They can jump by several eV between coverages, with how well the hole heals. Of about 1,600 whose remaining atoms another calculation also reached, a fifth were over 10% lower with the rest in its lowest known form. RPBE's removal energies can be far below the others'. In one test each on Si, TiN and HfO₂, relaxing the slabs in RPBE at its own volume raised them by 1, 5 and 19% (up to 0.65 eV), which closed under a fifth of that difference. A second search, twice as hard and from another seed, ended over 0.05 eV a cell above or below the first in 3 of 78 plain overlayers, and in 33 of 76 rebuilt layers. Those 33 differed by a median 3% of the mean reaction energy (0.04 eV), and four by over 10%. On the same structures and one k-point, VASP differed from our DFT code by a mean 0.7% in both 173 reaction energies (0.01 eV) and 100 removal energies (0.03 eV). Lower structures can still have been missed. A rebuilt layer's shift of levels depends on the structure that its search ended in, which all the methods share. In 76 such layers a second search moved it by a mean 22% (0.24 eV) in r²SCAN+rVV10, and by up to 2 eV, with a change of sign. It moved 78 plain overlayers' shifts by a mean 4%, and seven of those by 0.05 to 0.5 eV.", "lowest_structure_in_r²SCAN+rVV10": "Back bonds broken in the cell: 18. Added atoms that lie beneath a neighbour: 0. Atoms other than H, N, O, S and halogens that lie over 1.2 Å from the starting places that they best match: 4 Al (up to 1.5 Å). New bonds among the surface's own atoms: 4 Al–Al.", "reaction_energies_eV (negative is downhill)": [{"reaction": "1/2 O₂(g) → O(surface)", "mean_from_the_starting_surface": {"r²SCAN+rVV10": -4.81, "RPBE": -4.17, "rev-vdW-DF2": -4.71}, "methods_on_its_sign": "they agree", "mean_from_4_to_8_in_the_cell": {"r²SCAN+rVV10": -4.96, "RPBE": -4.3, "rev-vdW-DF2": -4.84}}, {"reaction": "O(g) → O(surface)", "mean_from_the_starting_surface": {"r²SCAN+rVV10": -7.65, "RPBE": -7.07, "rev-vdW-DF2": -7.8}, "methods_on_its_sign": "they agree"}, {"reaction": "H₂O(g) → O(surface) + H₂(g)", "mean_from_the_starting_surface": {"r²SCAN+rVV10": -2.33, "RPBE": -1.81, "rev-vdW-DF2": -2.29}, "methods_on_its_sign": "they agree"}], "taking_off_an_atom": {"about": "The energy to take one atom of the surface into the gas, alone or with ligands from within 5 Å. PET-MAD-S ranked up to 12 unlike atoms that have enough within that reach, mostly with only their own and the nearest others, and DFT relaxed what the easiest of those left behind. That had no further search, so each value is an upper bound on its reaction's energy in this cell. A lone atom was taken from a modified site. Bonds and moves are net changes, since a like atom can drop into the hole. Only these products were tried.", "from_this_surface": [{"leaves_as": "Al(g)", "its_unpaired_electrons_in_r²SCAN+rVV10": 1, "energy_eV": {"r²SCAN+rVV10": 4.24, "RPBE": 3.64, "rev-vdW-DF2": 3.82}, "methods_on_the_sign": "they agree", "bonds_cut": {"Al–Al": 7, "Al–O": 1}, "atoms_tried": 6, "largest_move_of_the_rest_Å": 0.44}, {"leaves_as": "AlO(g)", "its_unpaired_electrons_in_r²SCAN+rVV10": 1, "energy_eV": {"r²SCAN+rVV10": 6.71, "RPBE": 5.55, "rev-vdW-DF2": 6.19}, "methods_on_the_sign": "they agree", "bonds_cut": {"Al–O": 4, "Al–Al": 2}, "net_bonds_gained_by_the_rest": {"Al–Al": -2}, "its_ligands": "It had 1 of its 1 ligand already.", "atoms_tried": 11, "largest_move_of_the_rest_Å": 1.31}], "from_the_starting_surface": [{"leaves_as": "Al(g)", "its_unpaired_electrons_in_r²SCAN+rVV10": 1, "energy_eV": {"r²SCAN+rVV10": 4.15, "RPBE": 3.53, "rev-vdW-DF2": 3.69}, "methods_on_the_sign": "they agree", "bonds_cut": {"Al–Al": 8}, "atoms_tried": 1, "largest_move_of_the_rest_Å": 0.09}]}, "the_modified_layer": {"about": "All in r²SCAN+rVV10, as means over each group. For the surface's own atoms, two numbers are the values before and after the modification. Bonds are judged by distance. A back bond joins two of the starting surface's atoms, other than H and terminal groups, and counts as broken once it's 25% longer or another atom has gone into it. ICOHP (more negative for a stronger covalent bond, and not a bond energy) and the bond order ICOBI come from our DFT code's own, still provisional projection, and compare only between bonds of the same elements. Bader's charges are left out where their basins are in doubt. Löwdin's depend on the projection, and show only trends.", "added_atoms": [{"atoms": "8 O, bonded to 3 Al", "height_over_those_Å": 0.6, "Bader_charge_e": -1.8, "Löwdin_charge_e": -0.81, "O–Al": {"length_Å": 1.867, "range_Å": [1.81, 1.91], "ICOHP_eV": -5.09, "ICOBI": 0.52}}], "lowest_and_highest_added_atom_over_the_starting_top_Å": [0.88, 0.95], "mean_distance_to_the_nearest_like_added_atom_Å": {"O": 2.83}, "the_surface's_atoms": [{"atoms": "4 Al, bonded to 1 O of the added atoms", "rise_Å": 0.12, "Bader_charge_e": [0.0, 0.61], "change_of_Löwdin_charge_e": 0.34, "back_bonds_an_atom": {"before": 8.0, "kept": 8.0, "new": {"Al": 1.0}}, "kept_back_bonds": {"to": "Al", "length_Å": [2.839, 2.987], "ICOHP_eV": [-2.06, -1.62], "ICOBI": [0.32, 0.255]}}, {"atoms": "4 Al, bonded to 2 O of the added atoms", "rise_Å": 0.33, "Bader_charge_e": [0.0, 1.31], "change_of_Löwdin_charge_e": 0.68, "back_bonds_an_atom": {"before": 8.0, "kept": 6.0, "broken": 2.0, "new": {"Al": 1.0}}, "kept_back_bonds": {"to": "Al", "length_Å": [2.836, 2.945], "ICOHP_eV": [-2.15, -1.58], "ICOBI": [0.332, 0.227]}}, {"atoms": "4 Al, bonded to 3 O of the added atoms", "rise_Å": 0.38, "Bader_charge_e": [0.0, 2.13], "change_of_Löwdin_charge_e": 1.02, "back_bonds_an_atom": {"before": 8.0, "kept": 6.0, "broken": 2.0}, "kept_back_bonds": {"to": "Al", "length_Å": [2.836, 3.052], "ICOHP_eV": [-2.15, -1.06], "ICOBI": [0.332, 0.134]}}], "broken_back_bonds_in_the_cell": 18}, "levels_eV": {"work_function_before_and_after": {"r²SCAN+rVV10": [4.42, 3.96], "RPBE": [4.24, 3.81], "rev-vdW-DF2": [4.44, 4.1]}, "its_change": {"r²SCAN+rVV10": -0.46, "RPBE": -0.43, "rev-vdW-DF2": -0.34}}, "other_structures": {"others_that_r²SCAN+rVV10_relaxed_to_within_0.01_to_0.2_eV_a_cell": 4}, "structure": {"about": "Relaxed in r²SCAN+rVV10, in Cartesian Å, and without its 48 deepest atoms.", "cell": [[11.281, 0.0, 0.0], [0.0, 11.281, 0.0], [0.0, 0.0, 27.0]], "added": ["O 3.92 4.45 11.01", "O 9.56 4.45 11.01", "O 1.10 5.89 10.99", "O 6.74 5.89 10.99", "O 9.52 7.29 10.97", "O 3.87 7.29 10.97", "O 1.00 3.07 10.94", "O 6.64 3.07 10.93"], "others": ["Al 10.57 5.92 10.47", "Al 4.93 5.92 10.47", "Al 10.46 2.94 10.47", "Al 4.82 2.94 10.47", "Al 2.11 4.41 10.40", "Al 7.75 4.41 10.40", "Al 9.73 0.39 10.38", "Al 4.09 0.39 10.38", "Al 9.96 8.99 10.30", "Al 4.32 8.99 10.30", "Al 7.75 7.28 10.30", "Al 2.11 7.28 10.30", "Al 1.45 9.91 10.10", "Al 7.09 9.91 10.10", "Al 1.50 1.47 10.06", "Al 7.14 1.47 10.06", "Al 0.02 11.28 8.07", "Al 5.66 11.28 8.07", "Al 2.86 2.85 8.04", "Al 8.50 2.85 8.04", "Al 0.03 8.46 8.02", "Al 5.67 8.46 8.02", "Al 2.75 5.68 7.98", "Al 8.39 5.68 7.98", "Al 8.50 0.00 7.98", "Al 2.86 0.00 7.98", "Al 8.48 8.50 7.95", "Al 2.84 8.50 7.95", "Al 11.19 5.63 7.90", "Al 5.55 5.63 7.90", "Al 11.27 2.80 7.89", "Al 5.63 2.80 7.89"]}, "run_times": ["r²SCAN+rVV10 relaxation of the starting surface in our DFT code, with other functionals' single points (80 atoms): 483 s on 16 vCPUs (AMD EPYC).", "r²SCAN+rVV10 relaxations of a gas in our DFT code, with other functionals' single points, 6 runs (1 to 3 atoms): 29 to 1,029 s each on 8 vCPUs (AMD EPYC).", "relaxations with the treatment undone, on the learned potential PET-MAD-S (1.6): 53 s on 32 vCPUs (AMD EPYC 9755).", "r²SCAN+rVV10 relaxations of the surfaces that products leave behind, in our DFT code, with other functionals' single points, 2 runs (79 to 86 atoms): 446 to 911 s each on 32 vCPUs (Intel Xeon).", "basin hopping on the learned potentials PET-MAD-XS and PET-MAD-S (1.6), 2 runs (88 atoms): 1,284 to 1,728 s each on 16 vCPUs (AMD EPYC).", "random changes to structures, with no calculation, 2 runs: 5 to 7 s each on 4 vCPUs (AMD EPYC, Intel Xeon).", "relaxations with a learned potential, and not DFT, 3 runs (88 atoms): 1 to 20 s each on one shared H100.", "r²SCAN+rVV10 relaxations of a coverage's candidates in our DFT code, with other functionals' single points (88 atoms): 3,746 s on 32 vCPUs (AMD EPYC 9755)."]}